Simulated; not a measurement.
{"formula": "Y3MnC3", "space_group": "Cmcm", "property": "electric field gradients and quadrupole couplings", "method": {"name": "r²SCAN", "program": "dft", "known_error": "In our tests on 74 crystals, none a known magnet or with a U, 83 quadrupole couplings lay typically 10% from the measured ones, but small ones can be far off, and in four salts with nearly degenerate d orbitals Fe's Mössbauer splittings were mostly 1.6 to 3 times too large."}, "notes": ["The gradients are for atoms at rest. Vzz is the tensor's principal value of largest size. A coupling is the size of eQVzz/h, for the isotope's tabulated quadrupole moment Q (Stone, IAEA, INDC(NDS)-0833, 2021). A site's number counts its element's sites in the structure's order.", "The gradients are those of the magnetic state, whose order, uneven filling of the orbitals or slight distortion can give a site a gradient or an asymmetry that the structure's symmetry forbids. Where it makes a site's atoms differ, the largest is given. An NQR line leaves out the hyperfine field of that order, which would split it.", "The remaining notes are on the crystal's structure and ground state.", "r²SCAN can give a metal moments that are too large, or that the real one lacks, and can choose the wrong order."], "caution": "Some of these results are doubtful; see the notes after them.", "values": {"sites": {"Y1": {"Vzz_1e21_V_per_m2": -6.01, "asymmetry": 0.66}, "Y2": {"Vzz_1e21_V_per_m2": -5.76, "asymmetry": 0.7}, "Mn": {"Vzz_1e21_V_per_m2": 4.65, "asymmetry": 0.8, "Vzz_axis": "along c", "isotope": "55Mn", "quadrupole_coupling_size_MHz": 37.1, "highest_NQR_line_MHz": 10.1}, "C1": {"Vzz_1e21_V_per_m2": 1.31, "asymmetry": 0.63}, "C2": {"Vzz_1e21_V_per_m2": -1.95, "asymmetry": 0.34}}}, "structure": {"cell": {"a": 8.469, "b": 10.344, "c": 5.102}, "sites": [["Y", "4c", 0, 0.1077, 0.25], ["Y", "8g", 0.2104, 0.3802, 0.25], ["Mn", "4c", 0, 0.6969, 0.25], ["C", "4c", 0, 0.8743, 0.25], ["C", "8g", 0.1945, 0.6272, 0.25]], "relaxed_in": "r²SCAN", "starting_structure": "a calculated one from the Alexandria database"}, "ground_state": {"method": "r²SCAN", "program": "dft", "energy_above_hull_meV_per_atom": 22, "magnetic_order": "antiferromagnetic"}, "notes_on_the_results": {"notes": ["By Löwdin's projections, Mn's d orbitals hold 5.68 electrons, and dxy + dx²−y² − (dxz + dyz)/2 − dz² is −0.36, with z along the axis of Vzz. These counts move charge from anions to cations, so they compare only between sites with like neighbours, and to about 0.03 electron. A positive imbalance makes Vzz more positive, but uneven p orbitals, which aren't counted, often outweigh it.", "At Y1, Y2, C1 and C2, a coarser mesh of k-points may change the gradient by up to a quarter, or by 0.04 × 10²¹ V/m² where it is small."]}, "run_times": {"this_property": ["r²SCAN single point with electric field gradients, 2 runs (28 atoms, spin-polarised): 44 s (120 k-points) and 71 s (216 k-points) on 16 vCPUs (AMD EPYC).", "r²SCAN single point (28 atoms, 210 k-points, spin-polarised): 79 s on 16 vCPUs (AMD EPYC).", "Together these used 52 vCPU-minutes."]}}